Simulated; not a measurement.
{"formula": "Ca3ZnP", "space_group": "Pnma", "property": "relaxed structure and formation energy", "method": {"name": "r²SCAN+rVV10", "program": "dft"}, "notes": ["A learned potential took the relaxation's first steps, and DFT finished it. No distortion of lower symmetry was looked for, except any that an order of spins or orbitals brings, so the crystal may be unstable against one.", "The hull is built from a list of measured and predicted phases of these elements, in the same method. Most of those were relaxed by a learned potential and then loosely by DFT, which in a few left the potential's cell as it was.", "A label such as Ca1 counts that element's sites, in the structure's order.", "The formation energy is relative to fcc Ca, hcp Zn and black P (measured enthalpies usually start from red P or else from white P, which lies higher).", "Our list of phases has no other structure of this formula, so none was compared.", "Its gap is called direct or indirect in the zone of the magnetic cell, which is twice as large as the crystal's primitive cell and folds its bands.", "r²SCAN+rVV10 can choose the wrong magnetic order, or give one to a crystal that really has none."], "caution": "Some of these results are doubtful; see the notes after them.", "values": {"formation_energy_eV_per_atom": -0.711, "energy_above_hull_meV_per_atom": 66, "cohesive_energy_eV_per_atom": 3.09, "band_gap_eV": 0.3, "gap_is_direct": false, "least_direct_gap_eV": 0.32, "density_g_per_cm3": 2.61, "volume_Å3_per_atom": 27.52, "magnetic_order": "antiferromagnetic", "kind_of_order_is_decided_in_this_method": true, "net_moment_μB_per_formula_unit": 0.0, "dimensions_of_bonding": 3, "is_polar": false, "nearest_neighbours_Å": {"Ca–P": 2.89, "Ca–Zn": 3.03}, "neighbours": {"Ca1": "3 P (2 at 2.89 and 1 at 2.99 Å) and 2 Zn at 3.33 and 3.54 Å [CaP₃, with angles of 96 and 98°]", "Ca2": "1 P at 2.97 Å and 4 Zn (2 at 3.03 and 2 at 3.16 Å)", "Ca3": "3 P (2 at 2.89 and 1 at 2.98 Å) and 2 Zn at 3.25 Å [CaP₃, with angles of 98 and 107°]", "Zn": "8 Ca at 3.03 to 3.54 Å", "P": "7 Ca at 2.89 to 2.99 Å"}, "shortest_distances_of_other_pairs_Å": {"Ca–Ca": 3.43}, "lowest_mixture_of_other_formulas": [{"formula": "Ca5P3", "space_group": "P6_3/mcm", "share_of_atoms": 0.533, "formation_energy_eV_per_atom": -1.28, "structure_is_by_analogy": true}, {"formula": "Ca2Zn", "space_group": "I4/mmm", "share_of_atoms": 0.333, "formation_energy_eV_per_atom": -0.16, "structure_is_by_analogy": true}, {"formula": "CaZn2", "space_group": "Imma", "share_of_atoms": 0.133, "formation_energy_eV_per_atom": -0.307, "structure_is_from": "the Materials Project"}], "energy_above_that_mixture_meV_per_atom": 66}, "structure": {"cell": {"a": 7.506, "b": 4.354, "c": 16.843}, "sites": [["Ca", "4c", 0.0173, 0.25, 0.0972], ["Ca", "4c", 0.1659, 0.25, 0.7106], ["Ca", "4c", 0.3684, 0.25, 0.944], ["Zn", "4c", 0.138, 0.25, 0.3004], ["P", "4c", 0.2643, 0.25, 0.5398]], "relaxed_in": "r²SCAN+rVV10", "before_relaxation": {"source": "a calculated one from the Open Quantum Materials Database", "space_group": "Pnma", "cell": {"a": 7.421, "b": 4.438, "c": 16.87}, "sites": [["Ca", "4c", 0.0147, 0.25, 0.098], ["Ca", "4c", 0.1692, 0.25, 0.7128], ["Ca", "4c", 0.3654, 0.25, 0.9461], ["Zn", "4c", 0.1334, 0.25, 0.3034], ["P", "4c", 0.2667, 0.25, 0.5412]]}}, "notes_on_the_results": {"notes": ["Through their 3 P, Ca1 and Ca3 each share edges with 3 Ca, and corners with 12 Ca (Ca–P–Ca 70 to 162°). Through its 1 P, Ca2 shares corners with 6 Ca (Ca–P–Ca 70 to 155°). That count leaves out Zn.", "In r²SCAN+rVV10, a gap as narrow as this crystal's is often half the real one, or less."], "on_the_method": {"known_error": "On compounds with a large volume per atom in our tests, it missed measured formation enthalpies by 0.06 eV per atom and volumes by 1.7% on average. Its competing phases and elements may have used any of our builds. Put on one zero, their energies agreed within 0.13 meV per atom in nine of ten, but about one magnetic run in fifty ended in another state."}}, "run_times": {"relaxation_and_ground_state": ["The learned potential PET-MAD, first guess at the structure, which DFT may not use (20 atoms): 11 s on 4 vCPUs (AMD EPYC).", "r²SCAN+rVV10 single point (20 atoms, 16 k-points, spin-polarised): 61 s on 4 vCPUs (Intel Xeon).", "r²SCAN+rVV10 single point, 16 runs: from 15 s (20 atoms, 64 k-points, light settings) to 3.4 min (20 atoms, 160 k-points, spin-polarised) on 16 vCPUs (Intel Xeon), summing to 15 min.", "r²SCAN+rVV10 relaxation, 6 runs: from 33 s (20 atoms, 80 k-points, 5 steps) to 5.9 min (20 atoms, 160 k-points, spin-polarised, 4 steps) on 16 vCPUs (Intel Xeon), summing to 13 min.", "r²SCAN+rVV10 single point with band energies, 2 runs (40 atoms, 48 k-points, spin-polarised): 2.1 min (bands at 43 k-points) and 7.2 min (bands at 76 k-points) on 16 vCPUs (Intel Xeon).", "Together these used 10 vCPU-hours."]}}